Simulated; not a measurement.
{"formula": "Mn3Ni3Sn2", "space_group": "R3m", "property": "magnetic ground state among collinear orders", "method": {"name": "r²SCAN", "program": "dft", "known_error": "On metals of V to Ni other than oxides and halides in our tests, it told rightly whether a magnet has a net moment or is an antiferromagnet in 82 of 96, made strong magnets' net moments 14% too large on average, and gave moments to 13 of 22 that have no magnetic order. Its competing phases and elements may have used any of our builds. Put on one zero, their energies agreed within 0.13 meV per atom in nine of ten, but about one magnetic run in fifty ended in another state."}, "notes": ["The moments are spins alone, and a site's is that within a sphere whose radius is about 0.4 of its atom's shortest bond.", "A label such as Mn1 counts that element's sites, in the structure's order.", "The values with spin–orbit coupling rest on a further run, with no atom moved and the spins started along c. All the others leave it out.", "Plain r²SCAN's moments in the antiferromagnetic metals that we tested were about right where the measured ones are large, but 1 to 2 μB too high where those are about 2 μB or less. Plain r²SCAN also gives moments, small or large, to many metals that have no magnetic order.", "r²SCAN's large moments on Mn made several metals' volumes over 5% too large in our tests."], "caution": "Some of these results are doubtful; see the notes after them.", "structure": {"cell": {"a": 4.32, "c": 21.105}, "sites": [["Mn", "3a", 0, 0, 0], ["Mn", "3a", 0, 0, 0.1299], ["Mn", "3a", 0, 0, 0.5059], ["Ni", "3a", 0, 0, 0.383], ["Ni", "3a", 0, 0, 0.624], ["Ni", "3a", 0, 0, 0.8745], ["Sn", "3a", 0, 0, 0.2579], ["Sn", "3a", 0, 0, 0.7474]], "relaxed_in": "r²SCAN", "starting_structure": "a calculated one from the Alexandria database"}, "values": {"magnetic_order": "antiferromagnetic", "kind_of_order_is_decided_in_this_method": true, "net_moment_μB_per_formula_unit": 0.0, "site_moments_μB": {"Mn1": [3.9, -3.9], "Mn2": [3.62, -3.62], "Mn3": [3.71, -3.71], "Ni1": [0.06, -0.06], "Ni2": [0.11, -0.11], "Ni3": [0.03, -0.03]}, "with_spin_orbit": {"sizes_of_spin_moments_μB": {"Mn": {"from": 3.61, "to": 3.89}}}, "without_it_on_the_same_k_points": {"sizes_of_spin_moments_μB": {"Mn": {"from": 3.61, "to": 3.89}}}, "list_of_orders": [{"order": "the ground state's order (spins opposed in all of the Mn2–Mn3 pairs at 2.70 Å, all of the Mn1–Mn2 pairs at 2.79 Å and all of the Mn1–Mn3 pairs at 4.16 Å)", "energy_meV_per_magnetic_atom": -55}, {"order": "spins opposed in all of the Mn2–Mn3 pairs at 2.70 Å, all of the Mn1–Mn2 pairs at 2.79 Å and none of the Mn1–Mn3 pairs at 4.16 Å", "energy_meV_per_magnetic_atom": -43}, {"order": "spins opposed in all of the Mn2–Mn3 pairs at 2.70 Å, none of the Mn1–Mn2 pairs at 2.79 Å and none of the Mn1–Mn3 pairs at 4.16 Å", "energy_meV_per_magnetic_atom": -33}, {"order": "parallel spins", "energy_meV_per_magnetic_atom": 0}]}, "measured": ["Measured on Ni1.5Mn1.5Sn (alloy, Fm-3m): saturation moment per atom 1 μB (3 K, SQUID M(H) extrapolated from 7 T to zero field)."], "ground_state": {"method": "r²SCAN", "program": "dft", "energy_above_hull_meV_per_atom": 45}, "notes_on_the_results": {"notes": ["By their coarse meshes of k-points, the list's energies can be several meV off.", "Spins are opposed in all of the Mn2–Mn3 pairs at 2.65 Å and in all of the Mn1–Mn2 pairs at 2.74 Å. The spins form alternating (001) layers, 0.9 to 3.4 Å apart.", "This is the lowest state found from 17 collinear starts. The list's distances and energies, per Mn, are from rougher runs with fewer k-points, on the structure relaxed from parallel spins. With the two compared states relaxed and with the full k-points, this state lies 71 meV per Mn below parallel spins. The list leaves out further states, from −1.7 up."]}}